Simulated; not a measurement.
{"formula": "Pb2VO2(SeO3)2Cl", "space_group": "P2_1", "property": "each d shell's own U and V, and the gap and moments with them", "method": {"name": "linear response for U and V, starting from the crystal as relaxed in r²SCAN", "program": "dft", "settings": {"element": "V"}, "run_in": "PBEsol+U+V", "as_run": ["The DFT code calculated U and V by linear response in PBEsol, without spin and with no atom moved, and repeated that until they were self-consistent."], "by_quantity": ["band gap: PBEsol with its own U and V"], "in_general": "U, the repulsion within a d shell, and V, that with the ligands' p shells, come from their occupations' response to shifted levels, self-consistently in PBEsol, on the ground state's structure and magnetic order. A U belongs to its functional and orbitals, here the 2+ ions'. Gaps missed measured ones by 0.7 eV on average. A 3d oxide's valence top can be falsely O p, as in LiCoO₂. The DFT code calculates the states, their responses and each U and V. Our own scripts take means, gaps and orbitals' shares from its outputs, and the middle of any V that it gives only as a range.", "caveats": ["U and V are calculated, but the orbitals on which they act were chosen here partly for giving gaps nearer to some measured ones, perhaps including this crystal's."]}, "notes": ["The DFT code calculated U and V by linear response in PBEsol, without spin and with no atom moved, and repeated that until they were self-consistent."], "structure": {"cell": {"a": 8.404, "b": 5.297, "c": 10.774, "beta": 112.11}, "sites": [["Pb", "2a", 0.1771, 0, 0.1862], ["Pb", "2a", 0.2982, 0.4585, 0.5028], ["V", "2a", 0.3517, 0.4724, 0.94], ["Se", "2a", 0.1265, 0.963, 0.8052], ["Se", "2a", 0.4897, 0.4534, 0.2737], ["Cl", "2a", 0.1212, 0.9408, 0.4424], ["O", "2a", 0.0864, 0.4136, 0.2555], ["O", "2a", 0.1352, 0.2333, 0.8939], ["O", "2a", 0.1843, 0.7366, 0.934], ["O", "2a", 0.3268, 0.3848, 0.127], ["O", "2a", 0.3341, 0.5108, 0.7862], ["O", "2a", 0.4188, 0.709, 0.334], ["O", "2a", 0.4409, 0.2278, 0.3698], ["O", "2a", 0.4734, 0.1547, 0.969]], "relaxed_in": "r²SCAN", "starting_structure": "a measured one from the Crystallography Open Database"}, "values": {"mean_U_by_linear_response_in_eV": 7.03, "mean_V_to_the_ligands_by_linear_response_in_eV": 1.31, "band_gap_by_PBEsol+U+V_in_eV": 2.63, "largest_moment_of_an_atom_by_PBEsol+U+V_in_μB": 0, "d_share_of_the_valence-band_top_by_PBEsol+U+V_in_%": 0}, "notes_on_the_results": {"notes": ["U: V 7.03 eV. V: V–O 1.42 eV at 1.62 Å and 1.15 eV at 2.15 Å, with 1.13 to 1.46 eV at lengths between.", "Raising the d levels of one V atom drives electrons out of its shell at 0.490 per eV with the potential held, and at 0.118 once the other electrons have responded. U is roughly the difference of those two rates' reciprocals.", "Occupations of the natural d orbitals, out of 1: V, 2.99 electrons, 0.39, 0.33, 0.29, 0.27, 0.20 of each spin.", "Band gap: U and V give 2.63 eV, the same U alone gives 2.20 eV, and plain PBEsol gives 1.42 eV.", "Within 0.3 eV of the k-mesh's band edges, the valence band is 56% O p, 20% Cl p, 4% Se p and 19% other orbitals, and the conduction band 82% V d and 12% O p. Here d is counted on the 2+ ions' orbitals, and the other orbitals are all the rest, such as s bands and the other cations' empty shells."]}, "run_times": {"this_calculation": ["PBEsol+U+V self-consistent Hubbard parameters by DFPT with ground states and bands (28 atoms, 9 k-points, 9-point q-mesh): 22 min on 32 vCPUs (AMD EPYC)."]}}